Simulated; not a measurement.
{"formula": "LaMg2GaN", "space_group": "Cmcm", "property": "optical response and colour of a metal", "method": {"name": "r²SCAN", "program": "dft", "known_error": "In our tests on 21 metals, its reflectance near 633 nm missed the measured one by 4 percentage points in the median, but by 19 to 28 in copper, TiN and AuAl₂, and in an earlier test by 38 in VN."}, "notes": ["The spectrum is that of independent particles, without local fields or spin–orbit coupling. The free electrons' damping isn't calculated, but taken as 0.1 eV. The transitions between bands are smeared by 0.1 eV, and their lifetimes, which would smooth peaks and dips, are left out.", "A reflectance is a flat surface's at normal incidence, and the colour is that of its mirror reflection in daylight. They and ε are means over polarisations. The film is free-standing and has that mean ε, and the sunlight is AM1.5G. The sphere is far smaller than the wavelength, and a value for a range is a mean over photon energy.", "r²SCAN misplaces the f levels of La, so the transitions from or to them are unreliable.", "The lowest plasmon is taken as the first energy at which ε₁ rises through zero with an ε₂ under 2, or under 5 if that zero is sharp. The strongest peak of energy loss can lie far higher. Over 8 eV ε₁ often grazes zero, so the plasmon can be many eV wide, and another zero could have counted. Its energy hasn't been tested against measurement."], "values": {"unscreened_plasma_energy_of_free_electrons_eV": 3.93, "least_unscreened_plasma_energy_over_polarisations_eV": 0.9, "polarisation_of_plasmon_and_onset": "along a", "lowest_plasmon_eV": 13.03, "interband_onset_eV": null, "reflectance_percent": {"450 nm": 46, "550 nm": 46, "633 nm": 50, "650 nm": 51}, "permittivity_at_633_nm": {"ε1": 1.8, "ε2": 14}, "interband_ε2": {"0.5 eV": 12, "0.75 eV": 15, "1 eV": 15, "1.25 eV": 12, "1.5 eV": 19, "2 eV": 14, "3 eV": 12, "5 eV": 6.6}, "colour_CIELAB": {"L*": 74, "a*": 3, "b*": 1, "C*": 3}, "sunlight_absorbed_by_an_opaque_piece_percent": 48, "daylight_through_a_10_nm_film_percent": 34, "width_of_hyperbolic_range_eV": 0.58, "absorption_of_a_small_sphere_in_water_um2_per_um3": {"400 to 700 nm": 18, "700 to 1350 nm": 5.8}, "mean_interband_ε2_from_800_to_2500_nm": 15}, "structure": {"cell": {"a": 3.694, "b": 13.14, "c": 7.853}, "sites": [["La", "4c", 0, 0.4682, 0.25], ["Mg", "8f", 0, 0.1543, 0.0477], ["Ga", "4c", 0, 0.7443, 0.25], ["N", "4a", 0, 0, 0]], "relaxed_in": "r²SCAN", "starting_structure": "a calculated one from the Alexandria database"}, "ground_state": {"method": "r²SCAN", "program": "dft", "energy_above_hull_meV_per_atom": 84, "magnetic_order": "none"}, "notes_on_the_results": {"notes": ["The free electrons' plasma energy is 3.93 eV (5.3 along a, 0.9 along b and 4.1 along c). The plasmon is given for light polarised along a, where the crystal conducts best. That polarisation's ε₁ first rises through zero at 4.68 eV, but with an ε₂ of 5.5 that is too damped to count as a plasmon. The lowest zero that is sharp, or has little loss, is the plasmon at 13.03 eV.", "Up to 8 eV, the mean ε₂ of the transitions between bands has local peaks of 16 at 0.7 eV and 19 at 1.5 eV. For light polarised along a, the ε₂ of the transitions between bands is already over 1 at 0.3 eV, the lowest energy that is looked at, so no onset is given. A clear window, in which it stays under 1 just above the plasmon, is looked for only where the plasmon lies under 5 eV.", "At 633 nm, by axis, ε is −4.8 + 14i along a, 13 + 15i along b and −2.3 + 13i along c. Depending on the polarisation, it reflects 56% along a, 44% along b and 51% along c, a contrast of 12 points.", "The absorption of a small sphere of it in water has no strong, clear peak between 0.5 and 5 eV, but rises to 66 μm² per μm³ by 5 eV. The sphere's plasmon needs ε₁ near −3.5 and a small ε₂.", "From 0.3 eV, the lowest energy that is looked at, to 0.88 eV the crystal is hyperbolic: ε₁ is negative for one polarisation and positive for another, and in both larger in size than ε₂. The loss matters least at 0.41 eV, where ε is −138 + 46i along a, 14 + 3.6i along b and −74 + 47i along c. Its upper end is set by the negative ε₁, and just beyond it ε is −20 + 20i along a."]}, "run_times": {"this_property": ["r²SCAN single point with independent-particle optics (10 atoms, 400 k-points, 130 bands, k·p interpolation between the k-points): 2.1 min on 4 vCPUs (AMD EPYC)."]}}